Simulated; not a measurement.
{"formula": "La4Rh3Ge", "space_group": "Pmm2", "property": "relaxed structure and formation energy", "method": {"name": "r²SCAN", "program": "dft", "known_error": "On alloys and other crystals with few anions or none in our tests, it missed measured formation enthalpies by 0.05 eV per atom and volumes by 1.5% on average. Its competing phases and elements may have used any of our builds. Put on one zero, their energies agreed within 0.13 meV per atom in nine of ten, but about one magnetic run in fifty ended in another state."}, "notes": ["A learned potential took the relaxation's first steps, and DFT finished it. No distortion of lower symmetry was looked for, except any that an order of spins or orbitals brings, so the crystal may be unstable against one.", "The hull is built from a list of measured and predicted phases of these elements, in the same method. Most of those were relaxed by a learned potential and then loosely by DFT, which in a few left the potential's cell as it was.", "In our tests the cohesive energies of 22 transition metals missed by 0.4 eV per atom on average, and a compound carries its elements' errors in proportion.", "The states at the Fermi level are averaged over about 0.1 eV.", "A label such as La1 counts that element's sites, in the structure's order.", "The formation energy is relative to double hcp La, fcc Rh and diamond Ge.", "Our list of phases has no other structure of this formula, so none was compared."], "values": {"formation_energy_eV_per_atom": -0.804, "energy_above_hull_meV_per_atom": 64, "cohesive_energy_eV_per_atom": 5.3, "band_gap_eV": 0.0, "states_at_fermi_level_per_eV_per_atom": 0.54, "unenhanced_sommerfeld_coefficient_mJ_per_K2_per_mol_of_atoms": 1.27, "density_g_per_cm3": 7.93, "volume_Å3_per_atom": 24.53, "magnetic_order": "none", "dimensions_of_bonding": 3, "is_polar": true, "nearest_neighbours_Å": {"Rh–Ge": 2.64, "La–Rh": 2.66}, "neighbours": {"La1": "3 Rh (1 at 2.67 and 2 at 3.15 Å), 4 Ge at 3.20 Å and 6 La (2 at 3.79 and 4 at 3.85 Å)", "La2": "5 Rh (1 at 2.66 and 4 at 3.18 Å), 2 Ge at 3.08 Å and 6 La (4 at 3.70 and 2 at 3.79 Å)", "La3": "7 Rh (1 at 2.82, 4 at 3.14 and 2 at 3.32 Å) and 6 La (2 at 3.65 and 4 at 3.70 Å)", "La4": "6 Rh (4 at 3.10 and 2 at 3.14 Å), 1 Ge at 3.18 Å and 6 La (2 at 3.65 and 4 at 3.85 Å)", "Rh1": "7 La (1 at 2.67, 4 at 3.10 and 2 at 3.32 Å) and 2 Rh at 2.94 Å", "Rh2": "7 La (1 at 2.66 and 6 at 3.14 Å) and 2 Rh at 2.94 Å", "Rh3": "2 Ge at 2.64 Å and 7 La (1 at 2.82, 2 at 3.15 and 4 at 3.18 Å)", "Ge": "2 Rh at 2.64 Å (114° apart) and 7 La (2 at 3.08, 1 at 3.18 and 4 at 3.20 Å)"}, "lowest_mixture_of_other_formulas": [{"formula": "LaRh", "space_group": "P6_3/mmc", "share_of_atoms": 0.625, "formation_energy_eV_per_atom": -0.812, "structure_is_from": "Alexandria"}, {"formula": "La3RhGe2", "space_group": "Pnma", "share_of_atoms": 0.375, "formation_energy_eV_per_atom": -0.962, "structure_is_from": "Alexandria"}], "energy_above_that_mixture_meV_per_atom": 64}, "structure": {"cell": {"a": 4.289, "b": 4.426, "c": 10.335}, "sites": [["La", "1a", 0, 0, 0], ["La", "1b", 0, 0.5, 0.2978], ["La", "1c", 0.5, 0, 0.4963], ["La", "1d", 0.5, 0.5, 0.7766], ["Rh", "1a", 0, 0, 0.7419], ["Rh", "1b", 0, 0.5, 0.5548], ["Rh", "1c", 0.5, 0, 0.2238], ["Ge", "1d", 0.5, 0.5, 0.0843]], "relaxed_in": "r²SCAN", "before_relaxation": {"source": "a calculated one from the Alexandria database", "space_group": "Pmm2", "cell": {"a": 4.179, "b": 4.361, "c": 10.851}, "sites": [["La", "1a", 0, 0, 0], ["La", "1b", 0, 0.5, 0.2894], ["La", "1c", 0.5, 0, 0.5038], ["La", "1d", 0.5, 0.5, 0.7752], ["Rh", "1a", 0, 0, 0.739], ["Rh", "1b", 0, 0.5, 0.5518], ["Rh", "1c", 0.5, 0, 0.2155], ["Ge", "1d", 0.5, 0.5, 0.0758]]}}, "notes_on_the_results": {"notes": ["No lower state came from starting with parallel or opposed spins. The first, coarse run had moments, which died in the relaxation."]}, "run_times": {"relaxation_and_ground_state": ["The learned potential PET-MAD, first guess at the structure, which DFT may not use (8 atoms): 14 s on 4 vCPUs (Intel Xeon).", "r²SCAN single point, 11 runs (8 atoms): from 14 s (168 k-points, light settings) to 43 s (432 k-points) on 4 vCPUs (AMD EPYC), summing to 4.8 min.", "r²SCAN single point, 2 runs (16 atoms, spin-polarised, light settings): 22 s (84 k-points) and 37 s (96 k-points) on 16 vCPUs (AMD EPYC).", "r²SCAN relaxation (8 atoms, 210 k-points, spin-polarised, 9 steps): 42 s on 16 vCPUs (AMD EPYC).", "r²SCAN single point with band energies (8 atoms, 240 k-points, bands at 225 k-points): 18 s on 16 vCPUs (AMD EPYC).", "Together these used 52 vCPU-minutes."]}}